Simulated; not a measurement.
{"formula": "ZrCrMn", "space_group": "Pm", "property": "electric field gradients and quadrupole couplings", "method": {"name": "r²SCAN", "program": "dft", "known_error": "In our tests on 74 crystals, none a known magnet or with a U, 83 quadrupole couplings lay typically 10% from the measured ones, but small ones can be far off, and in four salts with nearly degenerate d orbitals Fe's Mössbauer splittings were mostly 1.6 to 3 times too large."}, "notes": ["The gradients are for atoms at rest. Vzz is the tensor's principal value of largest size. A coupling is the size of eQVzz/h, for the isotope's tabulated quadrupole moment Q (Stone, IAEA, INDC(NDS)-0833, 2021). A site's number counts its element's sites in the structure's order.", "The gradients are those of the magnetic state, whose order, uneven filling of the orbitals or slight distortion can give a site a gradient or an asymmetry that the structure's symmetry forbids. Where it makes a site's atoms differ, the largest is given. An NQR line leaves out the hyperfine field of that order, which would split it.", "The remaining notes are on the crystal's structure and ground state.", "r²SCAN puts the magnetic metals Cr, Fe and Co too low in energy beside many of their compounds, so one that has been made can seem unstable, most of all where that element is among its competing phases.", "A non-collinear magnetic order, of which none was calculated, may be lower.", "r²SCAN can give a metal moments that are too large, or that the real one lacks, and can choose the wrong order.", "r²SCAN's large moments on Cr or Mn made several metals' volumes over 5% too large in our tests."], "caution": "Some of these results are doubtful; see the notes after them.", "structure": {"cell": {"a": 5.173, "b": 8.503, "c": 5.177, "beta": 118.82}, "sites": [["Zr", "2c", 0, 0.1861, 0], ["Zr", "2c", 0.3354, 0.3124, 0.6622], ["Cr", "1a", 0.4871, 0, 0.519], ["Cr", "1a", 0.9946, 0, 0.5089], ["Cr", "2c", 0.6704, 0.2519, 0.3282], ["Mn", "1a", 0.4942, 0, 0.008], ["Mn", "1b", 0.3494, 0.5, 0.1509], ["Mn", "1b", 0.8492, 0.5, 0.6505], ["Mn", "1b", 0.8575, 0.5, 0.1404]], "relaxed_in": "r²SCAN", "starting_structure": "a calculated one from the Materials Project"}, "values": {"sites": {"Zr1": {"Vzz_1e21_V_per_m2": -1.83, "asymmetry": 0.93, "isotope": "91Zr", "quadrupole_coupling_size_MHz": 7.77, "highest_NQR_line_MHz": 2.08}, "Zr2": {"Vzz_1e21_V_per_m2": -2.22, "asymmetry": 0.46, "isotope": "91Zr", "quadrupole_coupling_size_MHz": 9.43, "highest_NQR_line_MHz": 2.73}, "Cr1": {"Vzz_1e21_V_per_m2": -0.5, "asymmetry": 0.73, "isotope": "53Cr", "quadrupole_coupling_size_MHz": 1.81, "highest_NQR_line_MHz": 0.979}, "Cr2": {"Vzz_1e21_V_per_m2": 0.88, "asymmetry": 0.21, "isotope": "53Cr", "quadrupole_coupling_size_MHz": 3.18, "highest_NQR_line_MHz": 1.6}, "Cr3": {"Vzz_1e21_V_per_m2": -1.11, "asymmetry": 0.61, "isotope": "53Cr", "quadrupole_coupling_size_MHz": 4.01, "highest_NQR_line_MHz": 2.13}, "Mn1": {"Vzz_1e21_V_per_m2": -1.75, "asymmetry": 0.03, "Vzz_axis": "towards a neighbouring Cr", "isotope": "55Mn", "quadrupole_coupling_size_MHz": 13.9, "highest_NQR_line_MHz": 4.18}, "Mn2": {"Vzz_1e21_V_per_m2": -0.6, "asymmetry": 0.12, "Vzz_axis": "at 26° to its shortest bond (to Mn)", "isotope": "55Mn", "quadrupole_coupling_size_MHz": 4.78, "highest_NQR_line_MHz": 1.43}, "Mn3": {"Vzz_1e21_V_per_m2": -0.57, "asymmetry": 0.23, "Vzz_axis": "at 23° to its shortest bond (to Mn)", "isotope": "55Mn", "quadrupole_coupling_size_MHz": 4.57, "highest_NQR_line_MHz": 1.36}, "Mn4": {"Vzz_1e21_V_per_m2": 2.41, "asymmetry": 0.03, "Vzz_axis": "at 58° to its shortest bond (to Mn)", "isotope": "55Mn", "quadrupole_coupling_size_MHz": 19.2, "highest_NQR_line_MHz": 5.77}}}, "ground_state": {"method": "r²SCAN", "program": "dft", "energy_above_hull_meV_per_atom": 59, "magnetic_order": "ferrimagnetic"}, "notes_on_the_results": {"notes": ["By Löwdin's projections, Mn1's d orbitals hold 5.65 electrons, and dxy + dx²−y² − (dxz + dyz)/2 − dz² is −0.04, with z along the axis of Vzz; Mn2's d orbitals hold 5.66 electrons, and dxy + dx²−y² − (dxz + dyz)/2 − dz² is −0.02, with z along the axis of Vzz; Mn4's d orbitals hold 5.63 electrons, and dxy + dx²−y² − (dxz + dyz)/2 − dz² is +0.07, with z along the axis of Vzz. These counts move charge from anions to cations, so they compare only between sites with like neighbours, and to about 0.03 electron. A positive imbalance makes Vzz more positive, but uneven p orbitals, which aren't counted, often outweigh it.", "At Zr1, Zr2, Cr1, Cr2 and Cr3, a coarser mesh of k-points may change the gradient by up to a quarter, or by 0.04 × 10²¹ V/m² where it is small.", "Where the asymmetry is near 1, Vzz's sign and axis say little.", "The remaining notes are on the crystal's structure and ground state.", "The crystal's relaxation began in space group Amm2 with 12 atoms in the primitive cell, and didn't keep that symmetry."]}, "run_times": {"this_property": ["r²SCAN single point with electric field gradients, 2 runs (12 atoms, spin-polarised): 1.8 min (432 k-points) and 3.1 min (1,008 k-points) on 16 vCPUs (AMD EPYC).", "r²SCAN single point (12 atoms, 480 k-points, spin-polarised): 3.7 min on 16 vCPUs (AMD EPYC).", "Together these used 2.3 vCPU-hours."]}}